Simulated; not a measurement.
{"formula": "YMg2Cu9", "space_group": "P6_3/mmc", "property": "Raman spectrum", "method": {"name": "harmonic modes at Γ, from force constants by perturbation theory in r²SCAN", "program": "The DFT code, with our own scripts for the modes and their symmetries", "known_error": "In our tests on 8 metals, half of 23 measured Raman lines were met within 2.1%, but three were 13 to 15% off."}, "notes": ["The lines' areas aren't calculated.", "The k-points can move a metal's low modes far: in our tests a denser mesh raised one by half in one metal, and made a large imaginary one real in another."], "caution": "Some of these results are doubtful; see the notes after them.", "structure": {"cell": {"a": 4.965, "c": 16.014}, "sites": [["Y", "2c", "1/3", "2/3", 0.25], ["Mg", "4f", "1/3", "2/3", 0.0324], ["Cu", "2a", 0, 0, 0], ["Cu", "2b", 0, 0, 0.25], ["Cu", "2d", "1/3", "2/3", 0.75], ["Cu", "12k", 0.1678, 0.3356, 0.6234]], "relaxed_in": "r²SCAN", "starting_structure": "a calculated one from the Materials Project"}, "values": {"lines_allowed_by_symmetry": 14, "strongest_line_cm-1": null, "strongest_line_percent_of_area": null, "strongest_line_efficiency_1e-9_per_cm_per_sr": null, "total_efficiency_1e-9_per_cm_per_sr": null, "lines": [{"frequency_cm-1": 46, "symmetry": "E2g", "kinetic_energy_and_motion": "Cu 76%, Y 23%"}, {"frequency_cm-1": 89, "symmetry": "E1g", "kinetic_energy_and_motion": "Cu 99%"}, {"frequency_cm-1": 108, "symmetry": "E2g", "kinetic_energy_and_motion": "Cu 71%, Y 29%"}, {"frequency_cm-1": 122, "symmetry": "E2g", "kinetic_energy_and_motion": "Cu 95%"}, {"frequency_cm-1": 161, "symmetry": "E1g", "kinetic_energy_and_motion": "Cu 99%"}, {"frequency_cm-1": 173, "symmetry": "A1g", "kinetic_energy_and_motion": "Cu 98%"}, {"frequency_cm-1": 174, "symmetry": "E2g", "kinetic_energy_and_motion": "Cu 80%, Y 18%"}, {"frequency_cm-1": 189, "symmetry": "E2g", "kinetic_energy_and_motion": "Cu 91%"}, {"frequency_cm-1": 191, "symmetry": "E1g", "kinetic_energy_and_motion": "Cu 97%"}, {"frequency_cm-1": 209, "symmetry": "E2g", "kinetic_energy_and_motion": "Cu 81%, Y 17%"}, {"frequency_cm-1": 210, "symmetry": "A1g", "kinetic_energy_and_motion": "Mg 97%"}, {"frequency_cm-1": 250, "symmetry": "E1g", "kinetic_energy_and_motion": "Mg 96%"}, {"frequency_cm-1": 250, "symmetry": "E2g", "kinetic_energy_and_motion": "Mg 95%"}, {"frequency_cm-1": 276, "symmetry": "A1g", "kinetic_energy_and_motion": "Cu 99%"}], "optical_modes_by_where_symmetry_allows_them": {"Raman": "3A1g + 4E1g + 7E2g", "infrared": "6A2u + 7E1u", "neither Raman nor infrared": "A1u + A2g + 6B1g + B1u + B2g + 4B2u + 5E2u"}}, "ground_state": {"method": "r²SCAN", "program": "dft", "energy_above_hull_meV_per_atom": 0, "magnetic_order": "none"}, "notes_on_the_results": {"notes": ["In r²SCAN the crystal has no gap, so any laser would be in resonance.", "A separate calculation of its harmonic spectrum, by frozen waves, found no imaginary mode at its own wavevectors."]}, "run_times": {"this_property": ["r²SCAN DFPT Γ-point phonons with their ground state (24 atoms, 300 k-points): 3.6 h on 16 vCPUs (Intel Xeon)."]}}